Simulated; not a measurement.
{"formula": "BaLa5Cr5TiO18", "space_group": "P3", "property": "magnetic ordering temperature, exchange couplings and magnons", "method": {"name": "r²SCAN linear response, with a classical Monte Carlo", "program": "The DFT code and UppASD 6.0.2", "known_error": "On insulators it came within a fifth of the measured ordering temperature for 10 of 16 in our first test, but within a quarter for only 3 of 11 in a second, where it gave 0.5 to 5 times the measured one."}, "notes": ["These values belong to the calculated collinear order, which may well not be the real one, and another order would have others.", "The spins are turned slightly, with all the electrons free to relax, and the energy is mapped on E = −Σ J e·e over pairs of unit vectors, so a positive J favours parallel spins.", "The response is on a k-mesh of 36 points, with 612 empty bands and a smearing of 0.05 eV.", "The response leaves out the U with which the crystal was relaxed.", "The model leaves out anisotropy, which can hold a collinear order against a small gain.", "The Curie–Weiss temperature is much rougher than an ordering temperature, and can have the wrong sign where couplings compete.", "A coupling's neighbours are the number of such pairs that an atom of its first site has, on average.", "With the same couplings, quantum spins S would have mean-field and Curie–Weiss temperatures (S + 1)/S times as large as these classical ones.", "For Cr, Mn, Fe and Ni, r²SCAN's couplings are about 1.1 to 1.7 times too strong (judging by Alaei et al., arXiv:2504.15764). Classical spins order too low, which partly hides that in the temperature.", "An element's sites are numbered as they come in the structure.", "The remaining notes are on the crystal's structure and ground state.", "In our tests on oxides, the gap in r²SCAN with a U missed measured ones by 0.5 eV on average, and was about as often too wide as too narrow.", "r²SCAN+U can choose the wrong magnetic order, or give one to a crystal that really has none."], "caution": "Some of these results are doubtful; see the notes after them.", "values": {"curie_temperature_K": null, "mean_field_temperature_K": 302, "curie_weiss_temperature_K": -299, "model_keeps_the_order": false, "magnon_bandwidth_meV": null, "mean_spins_with_what_they_induce_μB": {"Cr5": 2.95, "Cr2": 2.92, "Cr1": 2.98, "Cr3": 2.93, "Cr4": 2.92, "Cr8": 2.93, "Cr10": 2.95, "Cr9": 2.93, "Cr7": 2.93, "Cr6": 2.93}, "chief_couplings": [{"pair": "Cr9–Cr7", "distance_Å": 3.89, "neighbours": 3, "spins": "opposed", "J_meV": -14.3}, {"pair": "Cr5–Cr2", "distance_Å": 3.89, "neighbours": 3, "spins": "opposed", "J_meV": -15.9}, {"pair": "Cr2–Cr8", "distance_Å": 3.89, "neighbours": 3, "spins": "opposed", "J_meV": -14.2}, {"pair": "Cr3–Cr6", "distance_Å": 3.89, "neighbours": 3, "spins": "opposed", "J_meV": -14.2}, {"pair": "Cr8–Cr6", "distance_Å": 3.89, "neighbours": 3, "spins": "opposed", "J_meV": -14.2}, {"pair": "Cr3–Cr9", "distance_Å": 3.89, "neighbours": 3, "spins": "opposed", "J_meV": -14.1}, {"pair": "Cr4–Cr7", "distance_Å": 3.9, "neighbours": 3, "spins": "opposed", "J_meV": -14.6}, {"pair": "Cr4–Cr10", "distance_Å": 3.91, "neighbours": 3, "spins": "opposed", "J_meV": -13.6}, {"pair": "Cr5–Cr1", "distance_Å": 5.55, "neighbours": 3, "spins": "opposed", "J_meV": -2.1}, {"pair": "Cr1–Cr1", "distance_Å": 5.55, "neighbours": 6, "spins": "parallel", "J_meV": -2.7}, {"pair": "Cr1–Cr10", "distance_Å": 5.58, "neighbours": 3, "spins": "opposed", "J_meV": -2.7}]}, "structure": {"cell": {"a": 5.551, "c": 26.812}, "sites": [["Ba", "1a", 0, 0, 0], ["Ba", "1b", "1/3", "2/3", 0.1711], ["La", "1a", 0, 0, 0.2569], ["La", "1a", 0, 0, 0.5044], ["La", "1a", 0, 0, 0.7518], ["La", "1b", "1/3", "2/3", 0.4221], ["La", "1b", "1/3", "2/3", 0.6694], ["La", "1b", "1/3", "2/3", 0.915], ["La", "1c", "2/3", "1/3", 0.0838], ["La", "1c", "2/3", "1/3", 0.3394], ["La", "1c", "2/3", "1/3", 0.587], ["La", "1c", "2/3", "1/3", 0.8352], ["Cr", "1a", 0, 0, 0.129], ["Cr", "1a", 0, 0, 0.3804], ["Cr", "1a", 0, 0, 0.6278], ["Cr", "1a", 0, 0, 0.8756], ["Cr", "1b", "1/3", "2/3", 0.2979], ["Cr", "1b", "1/3", "2/3", 0.5454], ["Cr", "1b", "1/3", "2/3", 0.7926], ["Cr", "1c", "2/3", "1/3", 0.4629], ["Cr", "1c", "2/3", "1/3", 0.7104], ["Cr", "1c", "2/3", "1/3", 0.9588], ["Ti", "1b", "1/3", "2/3", 0.0434], ["Ti", "1c", "2/3", "1/3", 0.2123], ["O", "3d", 0.0005, 0.4376, 0.5039], ["O", "3d", 0.0008, 0.563, 0.7512], ["O", "3d", 0.1036, 0.7707, 0.5864], ["O", "3d", 0.1065, 0.3321, 0.3387], ["O", "3d", 0.1076, 0.3343, 0.8342], ["O", "3d", 0.1203, 0.7852, 0.0867], ["O", "3d", 0.3334, 0.2291, 0.4215], ["O", "3d", 0.3336, 0.1041, 0.6689], ["O", "3d", 0.3349, 0.1456, 0.1727], ["O", "3d", 0.3428, 0.2304, 0.915], ["O", "3d", 0.4498, 0.4394, 0.258], ["O", "3d", 0.4777, 0.0002, 0.0031]], "relaxed_in": "r²SCAN+U (U = 1 eV on Cr and 1.4 eV on Ti)", "starting_structure": "a calculated one from the Materials Project"}, "ground_state": {"method": "r²SCAN+U", "program": "dft", "energy_above_hull_meV_per_atom": 10, "magnetic_order": "ferrimagnetic"}, "notes_on_the_results": {"notes": ["In this calculation it is an insulator.", "All of one atom's couplings add up to: Cr5 +48.3, Cr2 +87.1, Cr1 −1.78, Cr3 +81.4, Cr4 +81.5, Cr8 +81.5, Cr10 +41.1, Cr9 +81.9, Cr7 +82.8, Cr6 +81.5 meV. In such a sum each counts as positive where it favours this order. The model fades them out between 7 and 14 Å, and each sum is of the faded ones, though the chief couplings are given whole. In the model, parallel spins lie 72 meV per spin above this order, with the structure held.", "Cooled in UppASD, the model ends in a spiral or canted state, 0.20 meV per spin below this order. That gain is 0.6% of the cooled state's energy. In that state the Cr1–Cr1 pairs at 5.55 Å that are parallel in this order have a mean cosine of +0.01, and the Cr1–Cr10 pairs at 5.58 Å that are opposed in this order have a mean cosine of −0.58.", "In a classical Monte Carlo (UppASD) the cooled state orders at 175 K, against 302 K in mean field. Since that state isn't the collinear order that was calculated, only the mean-field figure, which is nearly the same for both, is given as a value.", "The remaining notes are on the crystal's structure and ground state.", "The crystal's relaxation began in space group P1 with 60 atoms in the primitive cell, and ended within 0.03 Å of the higher symmetry of space group P3.", "Its opposed Cr moments are equal, as in an antiferromagnet, and it counts as ferrimagnetic only because no symmetry relates their sites."]}, "run_times": {"this_property": ["r²SCAN single point (60 atoms, 25 k-points, spin-polarised, light settings): 63 s on 16 vCPUs (Intel Xeon).", "r²SCAN single point with exchange couplings (60 atoms, 36 k-points, spin-polarised): 81 min on 32 vCPUs (Intel Xeon).", "UppASD, classical Heisenberg Monte Carlo temperature scan with the model's ground state (10 spins and 775 couplings per cell, supercells of some thousands of spins): 80 s on 16 vCPUs (AMD EPYC).", "Together these used 44 vCPU-hours."]}}